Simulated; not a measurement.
{"formula": "NbCoRhZn", "space_group": "F-43m", "property": "altermagnetism and spin splitting", "method": {"name": "r²SCAN", "program": "dft", "known_error": "Its classing of a given order agreed with a second analysis for all 137 antiferromagnets in our tests, so it is as sure as the calculated order and structure."}, "notes": ["The remaining notes are on the crystal's structure and ground state.", "r²SCAN puts the magnetic metals Cr, Fe and Co too low in energy beside many of their compounds, so one that has been made can seem unstable, most of all where that element is among its competing phases.", "r²SCAN can give a metal moments that are too large, or that the real one lacks, and can choose the wrong order."], "structure": {"cell": {"a": 6.062}, "sites": [["Nb", "4a", 0, 0, 0], ["Co", "4c", 0.25, 0.25, 0.25], ["Rh", "4d", 0.75, 0.75, 0.75], ["Zn", "4b", 0.5, 0.5, 0.5]], "relaxed_in": "r²SCAN", "starting_structure": "a calculated one from the Open Quantum Materials Database"}, "values": {"is_altermagnet": false, "largest_spin_moment_within_a_sphere_μB": 1.54}, "ground_state": {"method": "r²SCAN", "program": "dft", "energy_above_hull_meV_per_atom": 25, "magnetic_order": "antiferromagnetic"}, "notes_on_the_results": {"notes": ["In the calculated order, spins are opposed in 2/3 of the Co–Co pairs at 4.29 Å and in none at 6.06 Å. The real crystal's pattern can be another.", "It isn't an altermagnet, since a translation takes one spin's atoms to the other's, which makes the two spins' bands the same at every k-point. None of the orders that were searched is one."]}}